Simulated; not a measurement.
{"formula": "Mg30ZnTiO32", "space_group": "P4/mmm", "property": "refractive index and optical absorption", "method": {"name": "r²SCAN+U by independent particles, moved to HSE06's gap, without excitons, local fields, phonons or spin–orbit coupling", "program": "dft", "known_error": "We have no test on magnets, and in our tests on 54 other crystals with direct gaps over 1.2 eV, it missed the refractive index measured below the gap by 3% on average."}, "notes": ["In a magnet one shift for all transitions is crude, and those within an ion's own shell, which colour many such crystals, are missing. Its magnetic order, with its orbitals, has less symmetry than the given structure, and so adds to any difference between polarisations. Domains, or warmth, would average that part out.", "HSE06 can hold up moments and open a false gap in a compound that is really a metal, as many with one d electron or a mixed valence are.", "The onsets share the error of HSE06's gap. In our tests on seven magnetic oxides of Ti or V, HSE06's gap was 0.9 to 2.2 eV wider than the measured one.", "The remaining notes are on the crystal's structure and ground state.", "In our tests on oxides, the gap in r²SCAN with a U missed measured ones by 0.5 eV on average, and was about as often too wide as too narrow.", "r²SCAN+U can choose the wrong magnetic order, or give one to a crystal that really has none."], "caution": "Some of these results are doubtful; see the notes after them.", "structure": {"cell": {"a": 8.432, "c": 8.435}, "sites": [["Mg", "1a", 0, 0, 0], ["Mg", "1c", 0.5, 0.5, 0], ["Mg", "2e", 0, 0.5, 0.5], ["Mg", "2f", 0, 0.5, 0], ["Mg", "4j", 0.2499, 0.2499, 0], ["Mg", "4k", 0.2487, 0.2487, 0.5], ["Mg", "8s", 0.2498, 0, 0.2499], ["Mg", "8t", 0.2488, 0.5, 0.2489], ["Zn", "1b", 0, 0, 0.5], ["Ti", "1d", 0.5, 0.5, 0.5], ["O", "2g", 0, 0, 0.2468], ["O", "2h", 0.5, 0.5, 0.2427], ["O", "4i", 0, 0.5, 0.2489], ["O", "4l", 0.2499, 0, 0], ["O", "4m", 0.2519, 0, 0.5], ["O", "4n", 0.2491, 0.5, 0], ["O", "4o", 0.2432, 0.5, 0.5], ["O", "8r", 0.2499, 0.2499, 0.2503]], "relaxed_in": "r²SCAN+U (U = 1.4 eV on Ti)", "starting_structure": "a calculated one from the Materials Project"}, "values": {"refractive_index_at_long_wavelengths": 1.74, "electronic_permittivity": 3.01, "refractive_index_at_589_nm": 1.76, "birefringence_at_long_wavelengths": 0.003, "birefringence_at_589_nm": 0.005, "abbe_number": null, "onset_of_direct_absorption_at_1_per_μm_eV": 5.83, "onset_above_band_gap_eV": 4.0, "onset_of_direct_absorption_at_10_per_μm_eV": 6.35, "direct_absorption_at_589_nm_per_μm": 0.0091, "efficiency_of_an_ideal_solar_cell_0.5_μm_thick_by_direct_absorption_percent": 0.6}, "ground_state": {"method": "r²SCAN+U", "program": "dft", "energy_above_hull_meV_per_atom": 39, "magnetic_order": "ferromagnetic", "kind_of_order_is_decided_in_this_method": false}, "notes_on_the_results": {"notes": ["Every transition is moved up by 0.36 eV, which makes the least direct gap 1.85 eV, as in HSE06. The band gap in HSE06 is 1.83 eV, and without phonons nothing is absorbed between the two. The calculated cell is nearly 32 copies of a smaller one, whose bands it folds together, so the least direct gap here may be an indirect gap of that smaller cell.", "The transition across r²SCAN+U's least direct gap, at Γ in this cell's folded zone, is forbidden or nearly so: its Kane energy 2|p|²/m is under 0.01 eV. No transition at that point up to 3.0 eV higher has a mean Kane energy of 1 eV.", "Direct absorption that is under 1 per μm, but can still matter in a thick piece, begins at the least direct gap of 1.85 eV.", "The polarisations' onsets lie close together: their spread, from where one reaches 1 per μm to where all do, is 0.01 eV.", "Light of 589 nm lies above the direct gap, so the index there is the real part of a complex one, which we haven't tested and which can change fast with the wavelength. The mean index rises by 0.0132 from 656 to 486 nm, for an Abbe number of 57.4, which doesn't count, since the crystal absorbs at or near those wavelengths.", "Sunlight (AM1.5G) offers 19.0 mA/cm² above the band gap of 1.83 eV, of which a film 500 nm thick on a mirror, with no reflection at its front, absorbs 0.4. With only the radiative loss of a perfect absorber with that gap, a film's efficiency would be 0.6%.", "The remaining notes are on the crystal's structure and ground state.", "The magnetic order is undecided, since the lowest states are too close to rank with confidence. The spins lie 8.4 Å or more apart and hardly couple, so they would be paramagnetic at all but the lowest temperatures."]}, "run_times": {"this_property": ["HSE06 single point with band energies, 2 runs (64 atoms, 12 k-points, bands at 3 k-points, spin-polarised): 90 s to 5.3 min each on 32 vCPUs.", "PBEsol+U single point, 2 runs (64 atoms, 4 k-points, spin-polarised): 22 to 50 s each on 4 vCPUs (Intel Xeon).", "PBEsol+U search for the lowest filling of the orbitals (64 atoms, 4 k-points, spin-polarised, light settings): 2.3 min on 16 vCPUs (Intel Xeon).", "r²SCAN+U single point with independent-particle optics (64 atoms, 96 k-points, 413 bands, k·p interpolation between the k-points, spin-polarised): 6.6 min on 16 vCPUs (Intel Xeon).", "r²SCAN+U single point with independent-particle optics (64 atoms, 96 k-points, 1 k-point for the optics, 81 empty bands, spin-polarised): 5.4 min on 16 vCPUs (Intel Xeon).", "Together these used 7.5 vCPU-hours."]}}